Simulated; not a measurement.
{"series": "CH₃OH splitting across Si–O in amorphous films", "what_changes": "the film", "about": "These values are gathered from the members' own records, and the series may have further members that aren't given here. A pair of members is compared in the methods that have both. The methods disagree on it if two put it in opposite orders, each by more than any stated margin, and it's otherwise too close to tell if one is within that margin. Signs are counted likewise. A percentage is null where the mean size is within the margin. Agreement between methods doesn't show that they're right.", "quantities": [{"quantity": "the lowest top over the free gas, in eV", "methods_and_checks": ["Plane-wave PAW DFT in VASP 6.6.1, at Γ, in periodic amorphous cells with no surface, which a learned potential quenched or annealed and DFT relaxed. The learned potential PET-MAD searched the bonds, and r²SCAN+rVV10 repeated a few. The other methods are single points at its structures. A molecule H–Y splits across a bond M–X, to give M–Y and X–H. It reacts, with no second one to help it, and energies have no zero-point term. A top is a path's highest saddle, and its barrier counts from the lowest minimum found before it, inside the film. A lowest value is among the few bonds that DFT repeated, and a typical one is a mean over about three near the potential's median. Energies over the free gas include the strain of making room in a cell of fixed volume, which a surface would spare, and which can outweigh the bonds' own energies in a dense film or for a large molecule. At a metal, Y usually ends among several cations, of which M is only one and needn't be the nearest, so a film's different bonds can give much the same products. In a silicate X may have no second Si, so that the reaction there cuts no bridge between two Si. These reactions missed our thin check against measurements: the lowest energies of reaction were about 1.1 eV (530%) too low, the measured ones lay between our lowest and typical ones, and one of three orders was wrong. In small molecules all four functionals put such tops about 0.2 eV (15%) under CCSD(T)'s, so their agreement doesn't bound the error. A typical value is also unsure by about 0.2 eV (11 to 27%), from the choice of bonds. In films with a metal, a harder search moved values by up to 0.4 eV (about half their size), and a large molecule's typical ones by far more."], "members": [{"member": "amorphous HfSiO₄", "note": "Of the 7 bonds studied, the molecule splits at another bond first at 1. M and X stay bonded.", "r²SCAN+rVV10": 0.3, "r²SCAN": 0.75, "rev-vdW-DF2": 0.44, "PBE0-D3(BJ)": 0.39}, {"member": "amorphous La₂Si₂O₇", "note": "Of the 5 bonds studied, the molecule splits at another bond first at 2.", "r²SCAN+rVV10": -0.08, "r²SCAN": 0.43, "rev-vdW-DF2": 0.08, "PBE0-D3(BJ)": 0.08}, {"member": "amorphous SiOCN with 11% H", "r²SCAN+rVV10": 0.0, "r²SCAN": 0.39, "rev-vdW-DF2": 0.01, "PBE0-D3(BJ)": 0.14}, {"member": "amorphous SiO₂", "r²SCAN+rVV10": 0.18, "r²SCAN": 0.52, "rev-vdW-DF2": 0.26, "PBE0-D3(BJ)": 0.24}, {"member": "amorphous SiO₂ with one OH group to six Si", "r²SCAN+rVV10": 0.1, "r²SCAN": 0.45, "rev-vdW-DF2": 0.21, "PBE0-D3(BJ)": 0.17}, {"member": "amorphous Si₂N₂O", "note": "M and X stay bonded.", "r²SCAN+rVV10": -0.12, "r²SCAN": 0.39, "rev-vdW-DF2": 0.05, "PBE0-D3(BJ)": -0.08}, {"member": "amorphous Zn₂SiO₄", "note": "A rearrangement of the film's own is taken out of it. M and X stay bonded. The path's own end is only 0.10 eV under its top, so the way on to the products' lowest form may pass higher.", "r²SCAN+rVV10": -0.09, "r²SCAN": 0.43, "rev-vdW-DF2": 0.34, "PBE0-D3(BJ)": 0.11}, {"member": "amorphous silicon oxycarbide with 9% C and no H", "r²SCAN+rVV10": -0.49, "r²SCAN": -0.19, "rev-vdW-DF2": -0.35, "PBE0-D3(BJ)": -0.47}, {"member": "borophosphosilicate glass with three B and two P to 14 Si", "note": "With the gas taken from the path's start, the film relaxes to a form 0.16 eV over its first, so energies over the bare film may be too high by as much, and the barrier off by as much. The path's stretches weren't all joined by saddles' own descents, so it may have a further hump.", "r²SCAN+rVV10": 0.02, "r²SCAN": 0.44, "rev-vdW-DF2": 0.06, "PBE0-D3(BJ)": 0.11}, {"member": "organosilicate glass (SiCOH) with CH₂ as a quarter of its bridges", "r²SCAN+rVV10": 0.78, "r²SCAN": 1.12, "rev-vdW-DF2": 0.73, "PBE0-D3(BJ)": 0.85}, {"member": "organosilicate glass (SiCOH) with one methyl group to each Si", "r²SCAN+rVV10": 0.95, "r²SCAN": 1.29, "rev-vdW-DF2": 0.94, "PBE0-D3(BJ)": 1.08}, {"member": "organosilicate glass (SiCOH) with one methyl group to three Si", "r²SCAN+rVV10": 0.25, "r²SCAN": 0.57, "rev-vdW-DF2": 0.28, "PBE0-D3(BJ)": 0.33}, {"member": "organosilicate glass (SiCOH) with two methyl groups to three Si", "r²SCAN+rVV10": 0.7, "r²SCAN": 1.03, "rev-vdW-DF2": 0.7, "PBE0-D3(BJ)": 0.8}, {"member": "phosphosilicate glass with one P to eight Si", "r²SCAN+rVV10": 0.19, "r²SCAN": 0.6, "rev-vdW-DF2": 0.26, "PBE0-D3(BJ)": 0.35}, {"member": "porous organosilicate glass (SiCOH) with two methyl groups to three Si", "r²SCAN+rVV10": 0.73, "r²SCAN": 1.02, "rev-vdW-DF2": 0.69, "PBE0-D3(BJ)": 0.84}], "agreement": {"margin": 0.1, "all methods": {"on_each_member's_sign": {"agree": 9, "disagree": 1, "too_close_to_tell": 5}, "on_each_pair's_order": {"agree": 72, "disagree": 2, "too_close_to_tell": 31}}, "r²SCAN against r²SCAN+rVV10": {"on_each_member's_sign": {"agree": 9, "disagree": 1, "too_close_to_tell": 5}, "on_each_pair's_order": {"agree": 78, "disagree": 0, "too_close_to_tell": 27}, "mean_difference": 0.388, "mean_absolute_difference_as_percent_of_the_mean_size": 116.9, "mean_absolute_difference_in_changes_between_members_as_percent_of_their_mean_size": 19.6}, "rev-vdW-DF2 against r²SCAN+rVV10": {"on_each_member's_sign": {"agree": 9, "disagree": 0, "too_close_to_tell": 6}, "on_each_pair's_order": {"agree": 78, "disagree": 2, "too_close_to_tell": 25}, "mean_difference": 0.0853, "mean_absolute_difference_as_percent_of_the_mean_size": 29.7, "mean_absolute_difference_in_changes_between_members_as_percent_of_their_mean_size": 27.4}, "PBE0-D3(BJ) against r²SCAN+rVV10": {"on_each_member's_sign": {"agree": 9, "disagree": 0, "too_close_to_tell": 6}, "on_each_pair's_order": {"agree": 82, "disagree": 0, "too_close_to_tell": 23}, "mean_difference": 0.101, "mean_absolute_difference_as_percent_of_the_mean_size": 30.5, "mean_absolute_difference_in_changes_between_members_as_percent_of_their_mean_size": 12.5}}}, {"quantity": "the barrier at the bond with the lowest top, in eV", "methods_and_checks": ["Plane-wave PAW DFT in VASP 6.6.1, at Γ, in periodic amorphous cells with no surface, which a learned potential quenched or annealed and DFT relaxed. The learned potential PET-MAD searched the bonds, and r²SCAN+rVV10 repeated a few. The other methods are single points at its structures. A molecule H–Y splits across a bond M–X, to give M–Y and X–H. It reacts, with no second one to help it, and energies have no zero-point term. A top is a path's highest saddle, and its barrier counts from the lowest minimum found before it, inside the film. A lowest value is among the few bonds that DFT repeated, and a typical one is a mean over about three near the potential's median. Energies over the free gas include the strain of making room in a cell of fixed volume, which a surface would spare, and which can outweigh the bonds' own energies in a dense film or for a large molecule. At a metal, Y usually ends among several cations, of which M is only one and needn't be the nearest, so a film's different bonds can give much the same products. In a silicate X may have no second Si, so that the reaction there cuts no bridge between two Si. These reactions missed our thin check against measurements: the lowest energies of reaction were about 1.1 eV (530%) too low, the measured ones lay between our lowest and typical ones, and one of three orders was wrong. In small molecules all four functionals put such tops about 0.2 eV (15%) under CCSD(T)'s, so their agreement doesn't bound the error. A typical value is also unsure by about 0.2 eV (11 to 27%), from the choice of bonds. In films with a metal, a harder search moved values by up to 0.4 eV (about half their size), and a large molecule's typical ones by far more."], "members": [{"member": "amorphous HfSiO₄", "note": "Of the 7 bonds studied, the molecule splits at another bond first at 1. M and X stay bonded.", "r²SCAN+rVV10": 1.65, "r²SCAN": 1.61, "rev-vdW-DF2": 1.55, "PBE0-D3(BJ)": 1.58}, {"member": "amorphous La₂Si₂O₇", "note": "Of the 5 bonds studied, the molecule splits at another bond first at 2.", "r²SCAN+rVV10": 1.02, "r²SCAN": 1.03, "rev-vdW-DF2": 0.96, "PBE0-D3(BJ)": 1.09}, {"member": "amorphous SiOCN with 11% H", "r²SCAN+rVV10": 0.81, "r²SCAN": 0.84, "rev-vdW-DF2": 0.81, "PBE0-D3(BJ)": 0.94}, {"member": "amorphous SiO₂", "r²SCAN+rVV10": 0.84, "r²SCAN": 0.81, "rev-vdW-DF2": 0.79, "PBE0-D3(BJ)": 0.82}, {"member": "amorphous SiO₂ with one OH group to six Si", "r²SCAN+rVV10": 0.76, "r²SCAN": 0.74, "rev-vdW-DF2": 0.73, "PBE0-D3(BJ)": 0.74}, {"member": "amorphous Si₂N₂O", "note": "M and X stay bonded.", "r²SCAN+rVV10": 0.58, "r²SCAN": 0.58, "rev-vdW-DF2": 0.56, "PBE0-D3(BJ)": 0.57}, {"member": "amorphous Zn₂SiO₄", "note": "A rearrangement of the film's own is taken out of it. M and X stay bonded. The path's own end is only 0.10 eV under its top, so the way on to the products' lowest form may pass higher.", "r²SCAN+rVV10": 1.06, "r²SCAN": 1.07, "rev-vdW-DF2": 1.15, "PBE0-D3(BJ)": 1.08}, {"member": "amorphous silicon oxycarbide with 9% C and no H", "r²SCAN+rVV10": 0.66, "r²SCAN": 0.62, "rev-vdW-DF2": 0.71, "PBE0-D3(BJ)": 0.59}, {"member": "borophosphosilicate glass with three B and two P to 14 Si", "note": "With the gas taken from the path's start, the film relaxes to a form 0.16 eV over its first, so energies over the bare film may be too high by as much, and the barrier off by as much. The path's stretches weren't all joined by saddles' own descents, so it may have a further hump.", "r²SCAN+rVV10": 0.64, "r²SCAN": 0.66, "rev-vdW-DF2": 0.6, "PBE0-D3(BJ)": 0.65}, {"member": "organosilicate glass (SiCOH) with CH₂ as a quarter of its bridges", "r²SCAN+rVV10": 1.37, "r²SCAN": 1.37, "rev-vdW-DF2": 1.19, "PBE0-D3(BJ)": 1.34}, {"member": "organosilicate glass (SiCOH) with one methyl group to each Si", "r²SCAN+rVV10": 1.52, "r²SCAN": 1.53, "rev-vdW-DF2": 1.4, "PBE0-D3(BJ)": 1.58}, {"member": "organosilicate glass (SiCOH) with one methyl group to three Si", "r²SCAN+rVV10": 0.85, "r²SCAN": 0.9, "rev-vdW-DF2": 0.86, "PBE0-D3(BJ)": 0.91}, {"member": "organosilicate glass (SiCOH) with two methyl groups to three Si", "r²SCAN+rVV10": 1.28, "r²SCAN": 1.27, "rev-vdW-DF2": 1.18, "PBE0-D3(BJ)": 1.3}, {"member": "phosphosilicate glass with one P to eight Si", "r²SCAN+rVV10": 0.74, "r²SCAN": 0.76, "rev-vdW-DF2": 0.64, "PBE0-D3(BJ)": 0.8}, {"member": "porous organosilicate glass (SiCOH) with two methyl groups to three Si", "r²SCAN+rVV10": 1.25, "r²SCAN": 1.29, "rev-vdW-DF2": 1.12, "PBE0-D3(BJ)": 1.31}], "agreement": {"margin": 0.1, "all methods": {"on_each_member's_sign": {"agree": 15, "disagree": 0}, "on_each_pair's_order": {"agree": 77, "disagree": 0, "too_close_to_tell": 28}}, "r²SCAN against r²SCAN+rVV10": {"on_each_member's_sign": {"agree": 15, "disagree": 0}, "on_each_pair's_order": {"agree": 84, "disagree": 0, "too_close_to_tell": 21}, "mean_difference": 0.00333, "mean_absolute_difference_as_percent_of_the_mean_size": 2.2, "mean_absolute_difference_in_changes_between_members_as_percent_of_their_mean_size": 8.2}, "rev-vdW-DF2 against r²SCAN+rVV10": {"on_each_member's_sign": {"agree": 15, "disagree": 0}, "on_each_pair's_order": {"agree": 79, "disagree": 0, "too_close_to_tell": 26}, "mean_difference": -0.052, "mean_absolute_difference_as_percent_of_the_mean_size": 7.2, "mean_absolute_difference_in_changes_between_members_as_percent_of_their_mean_size": 21.4}, "PBE0-D3(BJ) against r²SCAN+rVV10": {"on_each_member's_sign": {"agree": 15, "disagree": 0}, "on_each_pair's_order": {"agree": 84, "disagree": 0, "too_close_to_tell": 21}, "mean_difference": 0.018, "mean_absolute_difference_as_percent_of_the_mean_size": 4.7, "mean_absolute_difference_in_changes_between_members_as_percent_of_their_mean_size": 16.5}}}, {"quantity": "the lowest energy of reaction, in eV", "methods_and_checks": ["Plane-wave PAW DFT in VASP 6.6.1, at Γ, in periodic amorphous cells with no surface, which a learned potential quenched or annealed and DFT relaxed. The learned potential PET-MAD searched the bonds, and r²SCAN+rVV10 repeated a few. The other methods are single points at its structures. A molecule H–Y splits across a bond M–X, to give M–Y and X–H. It reacts, with no second one to help it, and energies have no zero-point term. A top is a path's highest saddle, and its barrier counts from the lowest minimum found before it, inside the film. A lowest value is among the few bonds that DFT repeated, and a typical one is a mean over about three near the potential's median. Energies over the free gas include the strain of making room in a cell of fixed volume, which a surface would spare, and which can outweigh the bonds' own energies in a dense film or for a large molecule. At a metal, Y usually ends among several cations, of which M is only one and needn't be the nearest, so a film's different bonds can give much the same products. In a silicate X may have no second Si, so that the reaction there cuts no bridge between two Si. These reactions missed our thin check against measurements: the lowest energies of reaction were about 1.1 eV (530%) too low, the measured ones lay between our lowest and typical ones, and one of three orders was wrong. In small molecules all four functionals put such tops about 0.2 eV (15%) under CCSD(T)'s, so their agreement doesn't bound the error. A typical value is also unsure by about 0.2 eV (11 to 27%), from the choice of bonds. In films with a metal, a harder search moved values by up to 0.4 eV (about half their size), and a large molecule's typical ones by far more."], "members": [{"member": "amorphous HfSiO₄", "r²SCAN+rVV10": -1.06, "r²SCAN": -0.59, "rev-vdW-DF2": -0.76, "PBE0-D3(BJ)": -0.93}, {"member": "amorphous La₂Si₂O₇", "note": "With the gas taken from the path's start, the film relaxes to a form 0.27 eV over its first, so energies over the bare film may be too high by as much, and the barrier off by as much.", "r²SCAN+rVV10": -0.87, "r²SCAN": -0.34, "rev-vdW-DF2": -0.62, "PBE0-D3(BJ)": -0.75}, {"member": "amorphous SiOCN with 11% H", "r²SCAN+rVV10": -0.93, "r²SCAN": -0.54, "rev-vdW-DF2": -0.58, "PBE0-D3(BJ)": -0.98}, {"member": "amorphous SiO₂", "r²SCAN+rVV10": -1.03, "r²SCAN": -0.68, "rev-vdW-DF2": -0.86, "PBE0-D3(BJ)": -1.0}, {"member": "amorphous SiO₂ with one OH group to six Si", "r²SCAN+rVV10": -0.73, "r²SCAN": -0.35, "rev-vdW-DF2": -0.71, "PBE0-D3(BJ)": -0.62}, {"member": "amorphous Si₂N₂O", "note": "M and X stay bonded.", "r²SCAN+rVV10": -0.69, "r²SCAN": -0.18, "rev-vdW-DF2": -0.48, "PBE0-D3(BJ)": -0.67}, {"member": "amorphous Zn₂SiO₄", "note": "A rearrangement of the film's own is taken out of it.", "r²SCAN+rVV10": -0.69, "r²SCAN": -0.15, "rev-vdW-DF2": -0.35, "PBE0-D3(BJ)": -0.41}, {"member": "amorphous silicon oxycarbide with 9% C and no H", "r²SCAN+rVV10": -1.79, "r²SCAN": -1.44, "rev-vdW-DF2": -1.41, "PBE0-D3(BJ)": -1.84}, {"member": "borophosphosilicate glass with three B and two P to 14 Si", "r²SCAN+rVV10": -0.74, "r²SCAN": -0.35, "rev-vdW-DF2": -0.58, "PBE0-D3(BJ)": -0.64}, {"member": "organosilicate glass (SiCOH) with CH₂ as a quarter of its bridges", "r²SCAN+rVV10": -0.27, "r²SCAN": 0.05, "rev-vdW-DF2": -0.22, "PBE0-D3(BJ)": -0.2}, {"member": "organosilicate glass (SiCOH) with one methyl group to each Si", "r²SCAN+rVV10": -0.46, "r²SCAN": -0.15, "rev-vdW-DF2": -0.42, "PBE0-D3(BJ)": -0.37}, {"member": "organosilicate glass (SiCOH) with one methyl group to three Si", "r²SCAN+rVV10": -0.8, "r²SCAN": -0.55, "rev-vdW-DF2": -0.77, "PBE0-D3(BJ)": -0.78}, {"member": "organosilicate glass (SiCOH) with two methyl groups to three Si", "r²SCAN+rVV10": -0.57, "r²SCAN": -0.27, "rev-vdW-DF2": -0.48, "PBE0-D3(BJ)": -0.51}, {"member": "phosphosilicate glass with one P to eight Si", "r²SCAN+rVV10": -0.67, "r²SCAN": -0.32, "rev-vdW-DF2": -0.56, "PBE0-D3(BJ)": -0.62}, {"member": "porous organosilicate glass (SiCOH) with two methyl groups to three Si", "r²SCAN+rVV10": -0.44, "r²SCAN": -0.25, "rev-vdW-DF2": -0.45, "PBE0-D3(BJ)": -0.45}], "agreement": {"margin": 0.1, "all methods": {"on_each_member's_sign": {"agree": 14, "disagree": 0, "too_close_to_tell": 1}, "on_each_pair's_order": {"agree": 58, "disagree": 3, "too_close_to_tell": 44}}, "r²SCAN against r²SCAN+rVV10": {"on_each_member's_sign": {"agree": 14, "disagree": 0, "too_close_to_tell": 1}, "on_each_pair's_order": {"agree": 67, "disagree": 1, "too_close_to_tell": 37}, "mean_difference": 0.375, "mean_absolute_difference_as_percent_of_the_mean_size": 48.0, "mean_absolute_difference_in_changes_between_members_as_percent_of_their_mean_size": 31.5}, "rev-vdW-DF2 against r²SCAN+rVV10": {"on_each_member's_sign": {"agree": 15, "disagree": 0}, "on_each_pair's_order": {"agree": 66, "disagree": 3, "too_close_to_tell": 36}, "mean_difference": 0.166, "mean_absolute_difference_as_percent_of_the_mean_size": 21.4, "mean_absolute_difference_in_changes_between_members_as_percent_of_their_mean_size": 42.0}, "PBE0-D3(BJ) against r²SCAN+rVV10": {"on_each_member's_sign": {"agree": 15, "disagree": 0}, "on_each_pair's_order": {"agree": 81, "disagree": 0, "too_close_to_tell": 24}, "mean_difference": 0.0647, "mean_absolute_difference_as_percent_of_the_mean_size": 10.1, "mean_absolute_difference_in_changes_between_members_as_percent_of_their_mean_size": 24.5}}}, {"quantity": "a typical top over the free gas, in eV", "methods_and_checks": ["Plane-wave PAW DFT in VASP 6.6.1, at Γ, in periodic amorphous cells with no surface, which a learned potential quenched or annealed and DFT relaxed. The learned potential PET-MAD searched the bonds, and r²SCAN+rVV10 repeated a few. The other methods are single points at its structures. A molecule H–Y splits across a bond M–X, to give M–Y and X–H. It reacts, with no second one to help it, and energies have no zero-point term. A top is a path's highest saddle, and its barrier counts from the lowest minimum found before it, inside the film. A lowest value is among the few bonds that DFT repeated, and a typical one is a mean over about three near the potential's median. Energies over the free gas include the strain of making room in a cell of fixed volume, which a surface would spare, and which can outweigh the bonds' own energies in a dense film or for a large molecule. At a metal, Y usually ends among several cations, of which M is only one and needn't be the nearest, so a film's different bonds can give much the same products. In a silicate X may have no second Si, so that the reaction there cuts no bridge between two Si. These reactions missed our thin check against measurements: the lowest energies of reaction were about 1.1 eV (530%) too low, the measured ones lay between our lowest and typical ones, and one of three orders was wrong. In small molecules all four functionals put such tops about 0.2 eV (15%) under CCSD(T)'s, so their agreement doesn't bound the error. A typical value is also unsure by about 0.2 eV (11 to 27%), from the choice of bonds. In films with a metal, a harder search moved values by up to 0.4 eV (about half their size), and a large molecule's typical ones by far more."], "members": [{"member": "amorphous HfSiO₄", "note": "It's over 3 bonds. M and X stay bonded at 1 of them. A doubt at one of them: The path's stretches weren't all joined by saddles' own descents, so it may have a further hump. A doubt at one of them: The path's stretches weren't all joined by saddles' own descents, so it may have a further hump.", "r²SCAN+rVV10": 1.77, "r²SCAN": 2.26, "rev-vdW-DF2": 1.95, "PBE0-D3(BJ)": 1.87}, {"member": "amorphous La₂Si₂O₇", "note": "Of the 3 typical bonds studied, the molecule splits at another bond first at 2."}, {"member": "amorphous SiOCN with 11% H", "note": "It's over 3 bonds. M and X stay bonded at 2 of them. A doubt at one of them: The path's own end is only 0.00 eV under its top, so the way on to the products' lowest form may pass higher.", "r²SCAN+rVV10": 2.18, "r²SCAN": 2.61, "rev-vdW-DF2": 2.2, "PBE0-D3(BJ)": 2.26}, {"member": "amorphous SiO₂", "note": "It's over 3 bonds.", "r²SCAN+rVV10": 1.28, "r²SCAN": 1.67, "rev-vdW-DF2": 1.25, "PBE0-D3(BJ)": 1.38}, {"member": "amorphous SiO₂ with one OH group to six Si", "note": "It's over 3 bonds. A doubt at one of them: With the gas taken from the path's start, the film relaxes to a form 0.18 eV over its first, so energies over the bare film may be too high by as much, and the barrier off by as much. A doubt at one of them: The path's stretches weren't all joined by saddles' own descents, so it may have a further hump.", "r²SCAN+rVV10": 1.51, "r²SCAN": 1.92, "rev-vdW-DF2": 1.58, "PBE0-D3(BJ)": 1.65}, {"member": "amorphous Si₂N₂O", "note": "It's over 3 bonds. M and X stay bonded at 3 of them. A doubt at one of them: The path's own end is only 0.18 eV under its top, so the way on to the products' lowest form may pass higher.", "r²SCAN+rVV10": 3.39, "r²SCAN": 3.91, "rev-vdW-DF2": 3.51, "PBE0-D3(BJ)": 3.28}, {"member": "amorphous Zn₂SiO₄", "note": "It's over 3 bonds. M and X stay bonded at 1 of them. A doubt at one of them: With the gas taken from the path's start, the film relaxes to a form 0.17 eV over its first, so energies over the bare film may be too high by as much, and the barrier off by as much. The path's stretches weren't all joined by saddles' own descents, so it may have a further hump. A doubt at one of them: With the gas taken from the path's start, the film relaxes to a form 0.10 eV over its first, so energies over the bare film may be too high by as much, and the barrier off by as much.", "r²SCAN+rVV10": 2.75, "r²SCAN": 3.3, "rev-vdW-DF2": 3.13, "PBE0-D3(BJ)": 2.89}, {"member": "amorphous silicon oxycarbide with 9% C and no H", "note": "It's over 3 bonds.", "r²SCAN+rVV10": 1.62, "r²SCAN": 2.03, "rev-vdW-DF2": 1.72, "PBE0-D3(BJ)": 1.68}, {"member": "borophosphosilicate glass with three B and two P to 14 Si", "note": "It's over 3 bonds. A doubt at one of them: The path's stretches weren't all joined by saddles' own descents, so it may have a further hump.", "r²SCAN+rVV10": 1.64, "r²SCAN": 2.05, "rev-vdW-DF2": 1.73, "PBE0-D3(BJ)": 1.76}, {"member": "organosilicate glass (SiCOH) with CH₂ as a quarter of its bridges", "note": "It's over 3 bonds. A doubt at one of them: The path's stretches weren't all joined by saddles' own descents, so it may have a further hump. The path's own end is only 0.13 eV under its top, so the way on to the products' lowest form may pass higher.", "r²SCAN+rVV10": 1.74, "r²SCAN": 2.12, "rev-vdW-DF2": 1.68, "PBE0-D3(BJ)": 1.85}, {"member": "organosilicate glass (SiCOH) with one methyl group to each Si", "note": "It's over 3 bonds.", "r²SCAN+rVV10": 1.44, "r²SCAN": 1.79, "rev-vdW-DF2": 1.45, "PBE0-D3(BJ)": 1.57}, {"member": "organosilicate glass (SiCOH) with one methyl group to three Si", "note": "It's over 3 bonds.", "r²SCAN+rVV10": 1.44, "r²SCAN": 1.78, "rev-vdW-DF2": 1.39, "PBE0-D3(BJ)": 1.57}, {"member": "organosilicate glass (SiCOH) with two methyl groups to three Si", "note": "It's over 3 bonds.", "r²SCAN+rVV10": 1.29, "r²SCAN": 1.64, "rev-vdW-DF2": 1.28, "PBE0-D3(BJ)": 1.4}, {"member": "phosphosilicate glass with one P to eight Si", "note": "It's over 3 bonds.", "r²SCAN+rVV10": 1.65, "r²SCAN": 2.06, "rev-vdW-DF2": 1.69, "PBE0-D3(BJ)": 1.8}, {"member": "porous organosilicate glass (SiCOH) with two methyl groups to three Si", "note": "It's over 3 bonds.", "r²SCAN+rVV10": 1.32, "r²SCAN": 1.6, "rev-vdW-DF2": 1.31, "PBE0-D3(BJ)": 1.41}], "agreement": {"margin": 0.1, "all methods": {"on_each_member's_sign": {"agree": 14, "disagree": 0}, "on_each_pair's_order": {"agree": 74, "disagree": 0, "too_close_to_tell": 17}}, "r²SCAN against r²SCAN+rVV10": {"on_each_member's_sign": {"agree": 14, "disagree": 0}, "on_each_pair's_order": {"agree": 78, "disagree": 0, "too_close_to_tell": 13}, "mean_difference": 0.409, "mean_absolute_difference_as_percent_of_the_mean_size": 22.9, "mean_absolute_difference_in_changes_between_members_as_percent_of_their_mean_size": 13.6}, "rev-vdW-DF2 against r²SCAN+rVV10": {"on_each_member's_sign": {"agree": 14, "disagree": 0}, "on_each_pair's_order": {"agree": 76, "disagree": 0, "too_close_to_tell": 15}, "mean_difference": 0.0607, "mean_absolute_difference_as_percent_of_the_mean_size": 4.7, "mean_absolute_difference_in_changes_between_members_as_percent_of_their_mean_size": 20.0}, "PBE0-D3(BJ) against r²SCAN+rVV10": {"on_each_member's_sign": {"agree": 14, "disagree": 0}, "on_each_pair's_order": {"agree": 77, "disagree": 0, "too_close_to_tell": 14}, "mean_difference": 0.0964, "mean_absolute_difference_as_percent_of_the_mean_size": 6.3, "mean_absolute_difference_in_changes_between_members_as_percent_of_their_mean_size": 9.5}}}, {"quantity": "a typical barrier, in eV", "methods_and_checks": ["Plane-wave PAW DFT in VASP 6.6.1, at Γ, in periodic amorphous cells with no surface, which a learned potential quenched or annealed and DFT relaxed. The learned potential PET-MAD searched the bonds, and r²SCAN+rVV10 repeated a few. The other methods are single points at its structures. A molecule H–Y splits across a bond M–X, to give M–Y and X–H. It reacts, with no second one to help it, and energies have no zero-point term. A top is a path's highest saddle, and its barrier counts from the lowest minimum found before it, inside the film. A lowest value is among the few bonds that DFT repeated, and a typical one is a mean over about three near the potential's median. Energies over the free gas include the strain of making room in a cell of fixed volume, which a surface would spare, and which can outweigh the bonds' own energies in a dense film or for a large molecule. At a metal, Y usually ends among several cations, of which M is only one and needn't be the nearest, so a film's different bonds can give much the same products. In a silicate X may have no second Si, so that the reaction there cuts no bridge between two Si. These reactions missed our thin check against measurements: the lowest energies of reaction were about 1.1 eV (530%) too low, the measured ones lay between our lowest and typical ones, and one of three orders was wrong. In small molecules all four functionals put such tops about 0.2 eV (15%) under CCSD(T)'s, so their agreement doesn't bound the error. A typical value is also unsure by about 0.2 eV (11 to 27%), from the choice of bonds. In films with a metal, a harder search moved values by up to 0.4 eV (about half their size), and a large molecule's typical ones by far more."], "members": [{"member": "amorphous HfSiO₄", "note": "It's over 3 bonds. M and X stay bonded at 1 of them. A doubt at one of them: The path's stretches weren't all joined by saddles' own descents, so it may have a further hump. A doubt at one of them: The path's stretches weren't all joined by saddles' own descents, so it may have a further hump.", "r²SCAN+rVV10": 1.69, "r²SCAN": 1.69, "rev-vdW-DF2": 1.6, "PBE0-D3(BJ)": 1.67}, {"member": "amorphous La₂Si₂O₇", "note": "Of the 3 typical bonds studied, the molecule splits at another bond first at 2."}, {"member": "amorphous SiOCN with 11% H", "note": "It's over 3 bonds. M and X stay bonded at 2 of them. A doubt at one of them: The path's own end is only 0.00 eV under its top, so the way on to the products' lowest form may pass higher.", "r²SCAN": 2.84, "rev-vdW-DF2": 2.72, "PBE0-D3(BJ)": 2.83}, {"member": "amorphous SiO₂", "note": "It's over 3 bonds.", "r²SCAN+rVV10": 1.55, "r²SCAN": 1.56, "rev-vdW-DF2": 1.35, "PBE0-D3(BJ)": 1.55}, {"member": "amorphous SiO₂ with one OH group to six Si", "note": "It's over 3 bonds. A doubt at one of them: With the gas taken from the path's start, the film relaxes to a form 0.18 eV over its first, so energies over the bare film may be too high by as much, and the barrier off by as much. A doubt at one of them: The path's stretches weren't all joined by saddles' own descents, so it may have a further hump.", "r²SCAN+rVV10": 2.04, "r²SCAN": 2.08, "rev-vdW-DF2": 1.99, "PBE0-D3(BJ)": 2.1}, {"member": "amorphous Si₂N₂O", "note": "It's over 3 bonds. M and X stay bonded at 3 of them. A doubt at one of them: The path's own end is only 0.18 eV under its top, so the way on to the products' lowest form may pass higher.", "r²SCAN+rVV10": 2.26, "r²SCAN": 2.27, "rev-vdW-DF2": 2.13, "PBE0-D3(BJ)": 2.29}, {"member": "amorphous Zn₂SiO₄", "note": "It's over 3 bonds. M and X stay bonded at 1 of them. A doubt at one of them: With the gas taken from the path's start, the film relaxes to a form 0.17 eV over its first, so energies over the bare film may be too high by as much, and the barrier off by as much. The path's stretches weren't all joined by saddles' own descents, so it may have a further hump. A doubt at one of them: With the gas taken from the path's start, the film relaxes to a form 0.10 eV over its first, so energies over the bare film may be too high by as much, and the barrier off by as much.", "r²SCAN+rVV10": 0.88, "r²SCAN": 0.89, "rev-vdW-DF2": 0.79, "PBE0-D3(BJ)": 0.88}, {"member": "amorphous silicon oxycarbide with 9% C and no H", "note": "It's over 3 bonds.", "r²SCAN+rVV10": 2.4, "r²SCAN": 2.44, "rev-vdW-DF2": 2.42, "PBE0-D3(BJ)": 2.39}, {"member": "borophosphosilicate glass with three B and two P to 14 Si", "note": "It's over 3 bonds. A doubt at one of them: The path's stretches weren't all joined by saddles' own descents, so it may have a further hump.", "r²SCAN+rVV10": 1.63, "r²SCAN": 1.63, "rev-vdW-DF2": 1.55, "PBE0-D3(BJ)": 1.62}, {"member": "organosilicate glass (SiCOH) with CH₂ as a quarter of its bridges", "note": "It's over 3 bonds. A doubt at one of them: The path's stretches weren't all joined by saddles' own descents, so it may have a further hump. The path's own end is only 0.13 eV under its top, so the way on to the products' lowest form may pass higher.", "r²SCAN+rVV10": 2.37, "r²SCAN": 2.42, "rev-vdW-DF2": 2.24, "PBE0-D3(BJ)": 2.42}, {"member": "organosilicate glass (SiCOH) with one methyl group to each Si", "note": "It's over 3 bonds.", "r²SCAN+rVV10": 1.92, "r²SCAN": 1.94, "rev-vdW-DF2": 1.83, "PBE0-D3(BJ)": 1.96}, {"member": "organosilicate glass (SiCOH) with one methyl group to three Si", "note": "It's over 3 bonds.", "r²SCAN+rVV10": 1.89, "r²SCAN": 1.91, "rev-vdW-DF2": 1.74, "PBE0-D3(BJ)": 1.93}, {"member": "organosilicate glass (SiCOH) with two methyl groups to three Si", "note": "It's over 3 bonds.", "r²SCAN+rVV10": 1.79, "r²SCAN": 1.83, "rev-vdW-DF2": 1.72, "PBE0-D3(BJ)": 1.85}, {"member": "phosphosilicate glass with one P to eight Si", "note": "It's over 3 bonds.", "r²SCAN+rVV10": 2.17, "r²SCAN": 2.18, "rev-vdW-DF2": 2.05, "PBE0-D3(BJ)": 2.18}, {"member": "porous organosilicate glass (SiCOH) with two methyl groups to three Si", "note": "It's over 3 bonds.", "r²SCAN+rVV10": 1.77, "r²SCAN": 1.82, "rev-vdW-DF2": 1.72, "PBE0-D3(BJ)": 1.83}]}, {"quantity": "a typical energy of reaction, in eV", "methods_and_checks": ["Plane-wave PAW DFT in VASP 6.6.1, at Γ, in periodic amorphous cells with no surface, which a learned potential quenched or annealed and DFT relaxed. The learned potential PET-MAD searched the bonds, and r²SCAN+rVV10 repeated a few. The other methods are single points at its structures. A molecule H–Y splits across a bond M–X, to give M–Y and X–H. It reacts, with no second one to help it, and energies have no zero-point term. A top is a path's highest saddle, and its barrier counts from the lowest minimum found before it, inside the film. A lowest value is among the few bonds that DFT repeated, and a typical one is a mean over about three near the potential's median. Energies over the free gas include the strain of making room in a cell of fixed volume, which a surface would spare, and which can outweigh the bonds' own energies in a dense film or for a large molecule. At a metal, Y usually ends among several cations, of which M is only one and needn't be the nearest, so a film's different bonds can give much the same products. In a silicate X may have no second Si, so that the reaction there cuts no bridge between two Si. These reactions missed our thin check against measurements: the lowest energies of reaction were about 1.1 eV (530%) too low, the measured ones lay between our lowest and typical ones, and one of three orders was wrong. In small molecules all four functionals put such tops about 0.2 eV (15%) under CCSD(T)'s, so their agreement doesn't bound the error. A typical value is also unsure by about 0.2 eV (11 to 27%), from the choice of bonds. In films with a metal, a harder search moved values by up to 0.4 eV (about half their size), and a large molecule's typical ones by far more."], "members": [{"member": "amorphous HfSiO₄", "note": "It's over 3 bonds. M and X stay bonded at 1 of them.", "r²SCAN+rVV10": 0.73, "r²SCAN": 1.22, "rev-vdW-DF2": 0.96, "PBE0-D3(BJ)": 0.8}, {"member": "amorphous La₂Si₂O₇", "note": "It's over 3 bonds.", "r²SCAN+rVV10": 1.2, "r²SCAN": 1.69, "rev-vdW-DF2": 1.44, "PBE0-D3(BJ)": 1.15}, {"member": "amorphous SiOCN with 11% H", "note": "It's over 3 bonds. M and X stay bonded at 2 of them.", "r²SCAN+rVV10": 1.42, "r²SCAN": 1.87, "rev-vdW-DF2": 1.51, "PBE0-D3(BJ)": 1.45}, {"member": "amorphous SiO₂", "note": "It's over 3 bonds.", "r²SCAN+rVV10": 0.54, "r²SCAN": 0.94, "rev-vdW-DF2": 0.53, "PBE0-D3(BJ)": 0.68}, {"member": "amorphous SiO₂ with one OH group to six Si", "note": "It's over 3 bonds. A doubt at one of them: With the gas taken from the path's start, the film relaxes to a form 0.18 eV over its first, so energies over the bare film may be too high by as much, and the barrier off by as much.", "r²SCAN+rVV10": 0.61, "r²SCAN": 1.03, "rev-vdW-DF2": 0.67, "PBE0-D3(BJ)": 0.75}, {"member": "amorphous Si₂N₂O", "note": "It's over 3 bonds. M and X stay bonded at 3 of them.", "r²SCAN+rVV10": 2.22, "r²SCAN": 2.74, "rev-vdW-DF2": 2.34, "PBE0-D3(BJ)": 2.1}, {"member": "amorphous Zn₂SiO₄", "note": "It's over 3 bonds. M and X stay bonded at 1 of them. A doubt at one of them: With the gas taken from the path's start, the film relaxes to a form 0.17 eV over its first, so energies over the bare film may be too high by as much, and the barrier off by as much. A doubt at one of them: With the gas taken from the path's start, the film relaxes to a form 0.10 eV over its first, so energies over the bare film may be too high by as much, and the barrier off by as much.", "r²SCAN+rVV10": 1.85, "r²SCAN": 2.4, "rev-vdW-DF2": 2.3, "PBE0-D3(BJ)": 1.97}, {"member": "amorphous silicon oxycarbide with 9% C and no H", "note": "It's over 3 bonds.", "r²SCAN+rVV10": 0.6, "r²SCAN": 1.0, "rev-vdW-DF2": 0.86, "PBE0-D3(BJ)": 0.59}, {"member": "borophosphosilicate glass with three B and two P to 14 Si", "note": "It's over 3 bonds.", "r²SCAN+rVV10": 0.41, "r²SCAN": 0.84, "rev-vdW-DF2": 0.5, "PBE0-D3(BJ)": 0.57}, {"member": "organosilicate glass (SiCOH) with CH₂ as a quarter of its bridges", "note": "It's over 3 bonds.", "r²SCAN+rVV10": 1.07, "r²SCAN": 1.45, "rev-vdW-DF2": 1.05, "PBE0-D3(BJ)": 1.18}, {"member": "organosilicate glass (SiCOH) with one methyl group to each Si", "note": "It's over 3 bonds.", "r²SCAN+rVV10": 0.13, "r²SCAN": 0.46, "rev-vdW-DF2": 0.22, "PBE0-D3(BJ)": 0.24}, {"member": "organosilicate glass (SiCOH) with one methyl group to three Si", "note": "It's over 3 bonds.", "r²SCAN+rVV10": 0.35, "r²SCAN": 0.7, "rev-vdW-DF2": 0.37, "PBE0-D3(BJ)": 0.45}, {"member": "organosilicate glass (SiCOH) with two methyl groups to three Si", "note": "It's over 3 bonds.", "r²SCAN+rVV10": 0.07, "r²SCAN": 0.42, "rev-vdW-DF2": 0.17, "PBE0-D3(BJ)": 0.14}, {"member": "phosphosilicate glass with one P to eight Si", "note": "It's over 3 bonds.", "r²SCAN+rVV10": 0.57, "r²SCAN": 0.99, "rev-vdW-DF2": 0.65, "PBE0-D3(BJ)": 0.74}, {"member": "porous organosilicate glass (SiCOH) with two methyl groups to three Si", "note": "It's over 3 bonds.", "r²SCAN+rVV10": 0.08, "r²SCAN": 0.31, "rev-vdW-DF2": 0.16, "PBE0-D3(BJ)": 0.15}], "agreement": {"margin": 0.1, "all methods": {"on_each_member's_sign": {"agree": 13, "disagree": 0, "too_close_to_tell": 2}, "on_each_pair's_order": {"agree": 86, "disagree": 2, "too_close_to_tell": 17}}, "r²SCAN against r²SCAN+rVV10": {"on_each_member's_sign": {"agree": 13, "disagree": 0, "too_close_to_tell": 2}, "on_each_pair's_order": {"agree": 94, "disagree": 0, "too_close_to_tell": 11}, "mean_difference": 0.414, "mean_absolute_difference_as_percent_of_the_mean_size": 52.4, "mean_absolute_difference_in_changes_between_members_as_percent_of_their_mean_size": 13.0}, "rev-vdW-DF2 against r²SCAN+rVV10": {"on_each_member's_sign": {"agree": 13, "disagree": 0, "too_close_to_tell": 2}, "on_each_pair's_order": {"agree": 90, "disagree": 0, "too_close_to_tell": 15}, "mean_difference": 0.125, "mean_absolute_difference_as_percent_of_the_mean_size": 16.4, "mean_absolute_difference_in_changes_between_members_as_percent_of_their_mean_size": 18.1}, "PBE0-D3(BJ) against r²SCAN+rVV10": {"on_each_member's_sign": {"agree": 13, "disagree": 0, "too_close_to_tell": 2}, "on_each_pair's_order": {"agree": 91, "disagree": 0, "too_close_to_tell": 14}, "mean_difference": 0.074, "mean_absolute_difference_as_percent_of_the_mean_size": 12.4, "mean_absolute_difference_in_changes_between_members_as_percent_of_their_mean_size": 12.5}}}]}